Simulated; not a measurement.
{"formula": "Hg3CdS4", "space_group": "I-42m", "property": "point defect", "of": {"defect": "Mn on Cd's site"}, "method": {"name": "r²SCAN+rVV10 supercell at one k-point, searched from several starting structures in PBEsol, corrected for its size, and set against HSE06's band edges", "program": "VASP 6.6.1, with our DFT code for the band edges and the permittivity, and pydefect 0.10.1 for the correction", "known_error": "Twenty-nine levels of Ti to Cu, nearly all in tetrahedral semiconductors, were 0.2 eV from measured ones on average, but both in gaps of over 3.5 eV were 0.8 too high; formation energies were 0.5 eV off for Schottky and Frenkel pairs, nearly all in halides, and a like calculation of neutral oxygen vacancies was 0.8 eV off."}, "notes": ["Where Mn has a partly filled d or f shell, its levels are less sure, since r²SCAN misplaces such a shell.", "The remaining notes are on the crystal's structure and ground state.", "The ground state's two gaps alone don't show whether spin–orbit coupling has inverted the bands."], "caution": "Some of these results are doubtful; see the notes after them.", "values": {"host_band_gap_eV": 0.82, "stable_charges": [1, 0], "transition_levels": [{"charges": "+1/0", "above_valence_band_eV": 0.12, "below_conduction_band_eV": 0.7}], "formation_energy_with_fermi_level_at_valence_band_top_eV": {"+3": 0.26, "+2": -0.03, "+1": -0.08, "0": 0.03}, "formation_energy_with_fermi_level_in_mid_gap_eV": 0.03, "growth_for_these_energies": {"favours_the_defect": "most", "chemical_potentials_from_elements_at_0_K_eV": {"Mn": -1.72, "Cd": -1.09}, "in_equilibrium_with": ["the phases into which the crystal would decompose, in its place", "solid HgS from the Materials Project", "solid MnS from the Materials Project"]}, "unpaired_electrons": {"+1": 4, "0": 5}}, "structure": {"cell": {"a": 5.883, "c": 11.767}, "sites": [["Hg", "2a", 0, 0, 0], ["Hg", "4d", 0, 0.5, 0.25], ["Cd", "2b", 0, 0, 0.5], ["S", "8i", 0.2484, 0.2484, 0.3758]], "relaxed_in": "r²SCAN+rVV10", "starting_structure": "a calculated one from the Alexandria database"}, "ground_state": {"method": "r²SCAN+rVV10", "program": "our DFT code", "energy_above_hull_meV_per_atom": 35, "magnetic_order": "none"}, "notes_on_the_results": {"notes": ["Charges from +3 to −1 were calculated, in a supercell of 48 atoms whose images lie 11.0 Å apart. There, at one mean-value k-point, away from Γ, VASP relaxed 24 defect structures with PBEsol, and then, with r²SCAN+rVV10, the best at each charge that the defect held. A relaxation stops, often at its first step in the second functional, once it is predicted to gain under 4 meV more in the first or 8 meV in the second, and that gain is counted. One that runs out of steps may have up to 50 meV left. The size correction (after Kumagai and Oba) uses a static permittivity of 18.3 to 18.4 by axis, from our DFT code's perturbation theory with r²SCAN. That functional gives this crystal a direct gap of only 0.24 eV, so the permittivity is a rough one, from a coarse k-mesh that avoids the points of high symmetry.", "Aligned by the mean electrostatic potential, HSE06's valence-band top lies 0.33 eV below r²SCAN+rVV10's, and its conduction-band bottom 0.30 eV above r²SCAN+rVV10's, whose gap is 0.19 eV with the supercell's settings. These values leave out spin–orbit coupling, which narrows the ground state's gap by 0.05 eV. Unless it is said below, a deep level stays put while those edges move, so its depth changes by that edge's shift.", "At a charge of +1, with four unpaired electrons and 92% of the atoms' spin on one Mn, it has 4 S at 2.33 to 2.36 Å, where Cd had 4 S at 2.53 Å. At a charge of 0, with five unpaired electrons and 96% of the atoms' spin on one Mn, it has 4 S at 2.41 Å, where Cd had 4 S at 2.53 Å.", "These energies put the crystal 35 meV per atom above its competing phases of other formulas, so it is taken as level with them, which narrows the chemical potentials' range or fixes them.", "With the Fermi level at the valence-band top, the formation energy is 3.68 eV at a charge of −1. By these runs that charge is never stable, and in a larger cell the defect may not keep it.", "Elemental Mn is taken as antiferromagnetic, body-centred cubic δ-Mn. That came out below α-Mn, the real form at room temperature, in the collinear magnetic orders that we calculated. With the Fermi level less than 0.08 eV above the valence-band top its energy is below zero, so it would form until it had pushed the Fermi level back.", "At a charge of +3 and +2, where it isn't stable, the last carriers may be the band's own, which only so small a cell holds near the defect. The level (+1/0) lies inside r²SCAN's own valence band, and would leave the gap if it moved with that edge to HSE06's. Places off the site weren't searched at a charge of +3, and so small an ion may lie lower at one. Only the nearest neighbours are listed, so longer bonds may be left out.", "The remaining notes are on the crystal's structure and ground state.", "In r²SCAN+rVV10, a gap as narrow as this crystal's is often half the real one, or less."]}, "run_times": {"this_property": ["Our DFT code, r²SCAN single point, 2 runs (8 atoms): 7 s (200 k-points) and 10 s (75 k-points) on 4 vCPUs.", "Our DFT code, r²SCAN single point with band energies, 3 runs (8 atoms): from 7 s (147 k-points, bands at 3 k-points) to 22 s (147 k-points, bands at 70 k-points) on 4 vCPUs, summing to 37 s.", "Our DFT code, HSE06 single point (8 atoms, 75 k-points): 35 s on 16 vCPUs (AMD EPYC).", "Our DFT code, HSE06 single point with band energies (8 atoms, 75 k-points, bands at 3 k-points): 58 s on 16 vCPUs (AMD EPYC).", "Our DFT code, r²SCAN DFPT permittivity and Born charges with their ground state (8 atoms, 75 k-points): 9.1 min on 4 vCPUs (AMD EPYC).", "Our DFT code, r²SCAN DFPT Γ-point phonons with their ground state (8 atoms, 75 k-points): 7.1 min on 16 vCPUs (AMD EPYC).", "pydefect, finite-size charge corrections, 24 runs: 2 to 3 s each on 4 vCPUs, summing to 55 s.", "Its runs, timed or not, include those on the perfect crystal, and any on an element, but not those behind its hull of competing phases."]}}